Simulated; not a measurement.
{"formula": "BaCaGa2", "space_group": "Pnma", "property": "orbital make-up of the electronic states", "method": {"name": "r²SCAN, with Löwdin's projections of the states", "program": "our DFT code", "known_error": "In our tests on 61 crystals, our DFT code and VASP agreed within 0.05 eV on a centre and 1 point on a share nine times in ten, but another choice of orbitals often changes a share by 10 to 60% of itself, and typically moves a centre by 0.1 eV, or by 0.3 for an early metal's d and 0.7 for a metal's p."}, "notes": ["Our DFT code projects the states on free atoms' orbitals, made orthogonal by Löwdin's method, and our own script averages over energy, so counts and shares are approximate.", "A shell's centre is the mean energy of the middle 80% of its filled states, over all its element's atoms, and its marks are the means around their 10% and 90% points. Its count includes its share of the bonds, so a formally empty shell has one too.", "Energies are from the Fermi level, and states are counted down to −17 eV. A shell may have gaps between its marks, so its centre is a mean and needn't be a level. Weight in a distant band can pull a mark far out, and the centre too.", "Densities of states are of both spins, and are converged to about 5%, except beside narrow peaks and in dips. Those at the Fermi level are averaged over about 0.1 eV, so beside a steep edge they take in its tail.", "The rest of the states lies in shells that aren't named, such as most elements' outer s, or in no orbital, as between the atoms. Most metals' empty p shells aren't projected on, so their neighbours' counts and shares take in part of that weight.", "The empty d shells of Ba and Ca are projected on for the shares, and not for the counts.", "The d shells of Ba and Ca are wide enough to take in part of the neighbours' states, so their weight at the Fermi level can be too high.", "These states are calculated without spin–orbit coupling, which would split Ba 5p."], "structure": {"cell": {"a": 8.317, "b": 7.397, "c": 8.348}, "sites": [["Ba", "4c", 0.0256, 0.25, 0.1722], ["Ca", "4c", 0.1787, 0.25, 0.6743], ["Ga", "8d", 0.1369, 0.5782, 0.4529]], "relaxed_in": "r²SCAN", "starting_structure": "a calculated one from the Alexandria database"}, "values": {"filled_shells": {"Ba 5p": {"electrons_per_atom": 6.0, "centre_eV": -13.99, "lower_mark_eV": -14.1, "upper_mark_eV": -13.9}, "Ga 4s": {"electrons_per_atom": 1.4, "centre_eV": -5.81, "lower_mark_eV": -7.7, "upper_mark_eV": -2.7}, "Ga 4p": {"electrons_per_atom": 2.9, "centre_eV": -1.48, "lower_mark_eV": -5.5, "upper_mark_eV": -0.3}}, "states_at_the_fermi_level_per_eV_per_atom": 0.37, "mean_states_per_eV_per_atom_in_ranges_from_the_fermi_level": {"−1.5 to 0 eV": 0.75, "−0.3 to 0 eV": 0.76, "0 to 0.3 eV": 0.63, "0 to 1.5 eV": 0.62}, "shares_at_the_fermi_level_percent": {"Ga 4p": 55, "Ba 5d": 24, "Ca 3d": 14, "Ga 4s": 2, "the rest": 5}, "states_at_the_fermi_level_per_eV_per_atom_of_its_element": {"Ba 5d": 0.35, "Ca 3d": 0.2, "Ga 4s": 0.013, "Ga 4p": 0.4}}, "ground_state": {"method": "r²SCAN", "program": "our DFT code", "energy_above_hull_meV_per_atom": 29, "magnetic_order": "none"}, "notes_on_the_results": {"notes": ["Within 1.5 eV of the Fermi level the density of states, per eV and atom and averaged over about 0.1 eV, is highest (1.16) at −0.35 eV. It stays above half of that from −0.88 to −0.08 eV. Within 1.5 eV of the Fermi level it is lowest (0.18) at +0.50 eV."]}, "run_times": {"this_property": ["Our DFT code, r²SCAN single point with density of states, 2 runs (16 atoms, 5×5×5 k-mesh, 576-point k-mesh for the density of states): 57 to 65 s each on 16 vCPUs (AMD EPYC).", "Of these, the runs added for the analysis of the shells (methods run: r²SCAN) used 15 vCPU-minutes.", "Of these, the runs added for the analysis of the Fermi level (methods run: r²SCAN) used 17 vCPU-minutes.", "A calculation may also rest on runs that weren't added for it."]}}